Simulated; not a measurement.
{"formula": "PdCr3Te8", "space_group": "R-3m", "property": "orbital make-up of the electronic states", "method": {"name": "r²SCAN+rVV10, with Löwdin's projections of the states", "program": "our DFT code", "known_error": "In our tests on 61 crystals, our DFT code and VASP agreed within 0.05 eV on a centre and 1 point on a share nine times in ten, but another choice of orbitals often changes a share by 10 to 60% of itself, and typically moves a centre by 0.1 eV, or by 0.3 for an early metal's d and 0.7 for a metal's p."}, "notes": ["Our DFT code projects the states on free atoms' orbitals, made orthogonal by Löwdin's method, and our own script averages over energy, so counts and shares are approximate.", "A shell's centre is the mean energy of the middle 80% of its filled states, over all its element's atoms, and its marks are the means around their 10% and 90% points. Its count includes its share of the bonds, so a formally empty shell has one too.", "Energies are from the Fermi level, and states are counted down to −12 eV, or −17 for Cr 3d, Te 5s and Te 5p. A shell may have gaps between its marks, so its centre is a mean and needn't be a level. Weight in a distant band can pull a mark far out, and the centre too.", "Densities of states are of both spins, and are converged to about 5%, except beside narrow peaks and in dips. Those at the Fermi level are averaged over about 0.1 eV, so beside a steep edge they take in its tail.", "The rest of the states lies in shells that aren't named, such as most elements' outer s, or in no orbital, as between the atoms. Most metals' empty p shells aren't projected on, so their neighbours' counts and shares take in part of that weight.", "These states are calculated without spin–orbit coupling, which would split Te 5p.", "The remaining notes are on the crystal's structure and ground state.", "r²SCAN+rVV10 can give a metal moments that are too large, or that the real one lacks, and can choose the wrong order."], "structure": {"cell": {"a": 7.603, "c": 19.124}, "sites": [["Pd", "3a", 0, 0, 0], ["Cr", "9e", 0.5, 0, 0], ["Te", "6c", 0, 0, 0.251], ["Te", "18h", 0.1661, 0.8339, 0.5847]], "relaxed_in": "r²SCAN+rVV10", "starting_structure": "a calculated one from the Alexandria database"}, "values": {"filled_shells": {"Pd 4d": {"electrons_per_atom": 9.1, "centre_eV": -3.76, "lower_mark_eV": -4.9, "upper_mark_eV": -2.0}, "Cr 3d": {"electrons_per_atom": 4.9, "centre_eV": -1.86, "lower_mark_eV": -4.2, "upper_mark_eV": -0.8}, "Te 5s": {"electrons_per_atom": 1.8, "centre_eV": -10.99, "lower_mark_eV": -11.9, "upper_mark_eV": -7.6}, "Te 5p": {"electrons_per_atom": 4.2, "centre_eV": -2.54, "lower_mark_eV": -4.7, "upper_mark_eV": -0.7}}, "states_at_the_fermi_level_per_eV_per_atom": 0.39, "mean_states_per_eV_per_atom_in_ranges_from_the_fermi_level": {"−1.5 to 0 eV": 0.98, "−0.3 to 0 eV": 0.46, "0 to 0.3 eV": 0.35, "0 to 1.5 eV": 0.37}, "shares_at_the_fermi_level_percent": {"Te 5p": 76, "Cr 3d": 16, "Pd 4d": 4, "Te 5s": 1, "the rest": 3}, "states_at_the_fermi_level_per_eV_per_atom_of_its_element": {"Pd 4d": 0.17, "Cr 3d": 0.25, "Te 5s": 0.008, "Te 5p": 0.44}}, "ground_state": {"method": "r²SCAN+rVV10", "program": "our DFT code", "energy_above_hull_meV_per_atom": 43, "magnetic_order": "ferromagnetic"}, "notes_on_the_results": {"notes": ["Within 1.5 eV of the Fermi level the density of states, per eV and atom and averaged over about 0.1 eV, is highest (1.71) at −1.45 eV. It stays above half of that from −2.53 to −0.68 eV, which reaches beyond those 1.5 eV. Within 1.5 eV of the Fermi level it is lowest (0.29) at +1.10 eV."]}, "run_times": {"this_property": ["Our DFT code, r²SCAN+rVV10 single point with density of states (12 atoms, 6×6×6 k-mesh, 11×11×11 k-mesh for the density of states, spin-polarised): 89 s on 16 vCPUs (AMD EPYC)."]}}